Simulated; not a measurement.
{"formula": "La3Cu2Ga9", "space_group": "Immm", "property": "optical response and colour of a metal", "method": {"name": "r²SCAN", "program": "dft", "known_error": "In our tests on 21 metals, its reflectance near 633 nm missed the measured one by 4 percentage points in the median, but by 19 to 28 in copper, TiN and AuAl₂, and in an earlier test by 38 in VN."}, "notes": ["The spectrum is that of independent particles, without local fields or spin–orbit coupling. The free electrons' damping isn't calculated, but taken as 0.1 eV. The transitions between bands are smeared by 0.1 eV, and their lifetimes, which would smooth peaks and dips, are left out.", "A reflectance is a flat surface's at normal incidence, and the colour is that of its mirror reflection in daylight. They and ε are means over polarisations. The film is free-standing and has that mean ε, and the sunlight is AM1.5G. The sphere is far smaller than the wavelength, and a value for a range is a mean over photon energy.", "r²SCAN misplaces the f levels of La, so the transitions from or to them are unreliable.", "The lowest plasmon is taken as the first energy at which ε₁ rises through zero with an ε₂ under 2, or under 5 if that zero is sharp. The strongest peak of energy loss can lie far higher. Over 8 eV ε₁ often grazes zero, so the plasmon can be many eV wide, and another zero could have counted. Its energy hasn't been tested against measurement."], "values": {"unscreened_plasma_energy_of_free_electrons_eV": 3.69, "least_unscreened_plasma_energy_over_polarisations_eV": 3.38, "polarisation_of_plasmon_and_onset": "along a", "lowest_plasmon_eV": 13.64, "interband_onset_eV": null, "reflectance_percent": {"450 nm": 60, "550 nm": 59, "633 nm": 61, "650 nm": 61}, "permittivity_at_633_nm": {"ε1": -1.9, "ε2": 28}, "interband_ε2": {"0.5 eV": 80, "0.75 eV": 48, "1 eV": 35, "1.25 eV": 32, "1.5 eV": 30, "2 eV": 27, "3 eV": 16, "5 eV": 8.6}, "plasmonic_quality_−ε1/ε2_at_633_nm": 0.07, "colour_CIELAB": {"L*": 82, "a*": 1, "b*": 1, "C*": 1}, "sunlight_absorbed_by_an_opaque_piece_percent": 38, "daylight_through_a_10_nm_film_percent": 17, "width_of_hyperbolic_range_eV": 0.0, "absorption_of_a_small_sphere_in_water_um2_per_um3": {"400 to 700 nm": 13, "700 to 1350 nm": 4.3}, "mean_interband_ε2_from_800_to_2500_nm": 41}, "structure": {"cell": {"a": 4.349, "b": 9.945, "c": 12.689}, "sites": [["La", "2a", 0, 0, 0], ["La", "4i", 0, 0, 0.3182], ["Cu", "4h", 0, 0.2266, 0.5], ["Ga", "2d", 0.5, 0, 0.5], ["Ga", "8l", 0, 0.2749, 0.1315], ["Ga", "8l", 0, 0.3667, 0.3367]], "relaxed_in": "r²SCAN", "starting_structure": "a calculated one from the Alexandria database"}, "ground_state": {"method": "r²SCAN", "program": "dft", "energy_above_hull_meV_per_atom": 84, "magnetic_order": "none"}, "notes_on_the_results": {"notes": ["The free electrons' plasma energy is 3.69 eV (3.9 along a, 3.8 along b and 3.4 along c). The plasmon is given for light polarised along a, where the crystal conducts best. That polarisation's ε₁ first rises through zero at 1.06 eV, but with an ε₂ of 23 that is too damped to count as a plasmon. The lowest zero that is sharp, or has little loss, is the plasmon at 13.64 eV.", "For light polarised along a, the ε₂ of the transitions between bands is already over 1 at 0.3 eV, the lowest energy that is looked at, so no onset is given. A clear window, in which it stays under 1 just above the plasmon, is looked for only where the plasmon lies under 5 eV.", "At 633 nm, by axis, ε is 1.1 + 30i along a, −6.8 + 21i along b and −0.02 + 33i along c.", "The absorption of a small sphere of it in water has no strong, clear peak between 0.5 and 5 eV, but rises to 61 μm² per μm³ by 5 eV. The sphere's plasmon needs ε₁ near −3.5 and a small ε₂.", "From 1.06 eV to 2.01 eV, ε₁ is negative for one polarisation and positive for another. But to count as hyperbolic it has to be larger in size than ε₂ in both, and no such range is 0.05 eV wide. Within that stretch it comes nearest at 1.37 eV, where ε is 11 + 27i along a, −14 + 35i along b and 3.2 + 30i along c."]}, "run_times": {"this_property": ["r²SCAN single point with independent-particle optics (14 atoms, 288 k-points, 144-point k-mesh for the optics, 211 bands, k·p interpolation between the k-points): 62 s on 16 vCPUs (Intel Xeon)."]}}